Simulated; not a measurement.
{"property": "core-level binding energies and their shifts (XPS)", "surface": "hydroxylated MgO(111), with 13.1 bridging OH per nm²", "species": "HfCl4 (hafnium tetrachloride), adsorbed whole. Its Hf is bonded to 3 O of the surface. It accepts 6 hydrogen bonds.", "structure_from": "r²SCAN+rVV10 in our DFT code relaxed it, after a search with a learned potential. It's the lowest structure found in which the adsorbate stays whole, and its reactions, which may lead lower, weren't searched for. In that functional it lies at -2.52 eV from the clean slab and the free adsorbate.", "series": ["Core levels after adsorption of the compounds MCl4 on hydroxylated MgO(111), with 13.1 bridging OH per nm², changing the central atom M", "Core levels after adsorption of HfCl4 on hydroxylated crystalline oxides, changing the oxide"], "slab": "The slab was cut from the bulk crystal, with 3 layers of Mg, of which the lowest is held. Both its outer planes are of OH. Here its cell has 24 H, 48 O, 36 Mg, Hf and 4 Cl in all, on 0.91 nm², which makes 1.09 of the added species per nm².", "definition": "A binding energy is the energy that takes one electron out of that atom's core shell, with the other electrons relaxed and the nuclei held, as in the main line of an X-ray photoelectron spectrum (XPS). It counts from the clean face's vacuum level, with the substrate's own lines held where they are on the clean face, as spectra are aligned in practice. A measured spectrum counts from the sample's Fermi level, and so lies several eV lower, so it's the distances between the lines here, the substrate's included, that compare with one. A shift is this line less the other, so that a positive one is a higher binding energy. Its initial-state part is the change in the depth of the shell's Kohn–Sham level without a hole, and its final-state part is the rest, which is negative where the hole is better screened. Satellites, multiplets and vibrations are left out.", "method": "Plane-wave PAW DFT in VASP 6.6.1, in r²SCAN, HSE06 and PBEsol, all on that one structure, with a cutoff of 450 eV, real-space projectors, Gaussian smearing of 0.05 eV, the Γ point, and the Coulomb kernel cut off across the vacuum. The PAW files are H, O, Mg_GW, Hf_sv_GW and Cl_GW. Each energy is the difference of two self-consistent total energies, with and without the hole (ΔSCF). The hole is spherical and has no spin, and the rest of the core is frozen. The runs have no spin. The electron leaves the slab. Our own classical correction turns the thin slab, with a hole in every cell, into a thick solid with one hole. It treats the hole as a charge in a layered dielectric (after Komsa and Pasquarello, Phys. Rev. Lett. 110, 095505, 2013), whose permittivity is the slab's own answer to a field in r²SCAN. With a hole the bands' fillings are held, with few or no empty bands, so VASP's warnings of too few bands and of their order are expected. The energy is minimised until a step gains under 3 meV, or for at most 16 steps (twice, if those still gain over 30), in PBEsol from the ground state's orbitals, and then in each other functional from the last one's. That aims at the state which grows out of the ground state, though where the hole pulls an empty level down, electrons can drift into it. Charges are Bader's, from critic2, and count the hole's own. They're only a rough guide to a shift, since a hole makes its atom's basin swell, and the border between two atoms of one element moves easily. So a species' gain of Bader electrons overstates what the hole draws from the slab, most of all where its atom is bonded to the surface. A bond here is a distance within about 0.4 Å of the sum of two covalent radii.", "scale": "The calculation gives only differences, so each functional is made to match one measured line of each element, which no shift depends on: Hf 4f7/2 at 14.2 eV from the Fermi level in hafnium (as given by the X-Ray Data Booklet), with HSE06 made to match r²SCAN on HfCl4 gas instead; Cl 2p3/2 at 207.39 eV in HCl gas (as given by Beach, 1985); O 1s at 539.9 eV in H2O gas (as given by Ozaki et al., 2016); Mg 2p3/2 at 49.5 eV from the Fermi level in magnesium (as given by the X-Ray Data Booklet), with HSE06 made to match r²SCAN on MgCp2 gas instead. ", "known_errors": "Our lab check was on OH, water and small molecules on oxides, half of them on TiO₂. r²SCAN missed 14 measured shifts between two lines of one element in one sample by 0.30 eV on average, or 11% of their mean size (HSE06 by 0.31 eV and PBEsol by 0.29 eV), and by 1.1 at most, and had the right sign in 14 of the 14 of 0.2 eV or more. It missed 4 distances between lines of unlike elements by 0.34 eV on average, or 0.16% (HSE06 by 0.26 eV and PBEsol by 0.53 eV), and by 0.5 at most. That met our own marks. It had no case like this one, with such a species on this sort of substrate, so these values' errors may be larger. A transition metal's own line in a compound is less sure: r²SCAN missed 6 measured shifts of Ti, Cr, Fe and Co between gases by 0.45 eV on average, or 18% (HSE06 by 0.30 eV). The scale of Hf and Mg is set in a metallic crystal, and carries over to other materials less well. On such scales r²SCAN's binding energies of gases were off from measurements by -0.1 to +0.1 eV for Sn, -1.2 to -0.3 eV for Ti, -1.1 to -0.3 eV for Cr, +0.3 to +0.4 eV for Fe and +0.2 to +0.9 eV for Co (at most 0.3%), and no other element was tested. A distance between such a line and another element's has that error too, and shifts between like compounds should be surer. On the molecules by which we chose the PAW files, r²SCAN's shifts differed on average from those of all-electron PySCF, whose whole core relaxes, by 0.04 eV for Hf (2%; 3 molecules; 0.25 eV in the final-state part alone), 0.09 eV for Cl (3%; 7 molecules; 0.03 eV in the final-state part alone), 0.03 eV for O (2%; 8 molecules; 0.05 eV in the final-state part alone) and 0.29 eV for Mg (12%; 4 molecules; 0.07 eV in the final-state part alone). In tests on a few insulators and semiconductors, a line moved by 0.03 eV on average and 0.16 at most with the holes twice as far apart, at the same coverage (21 holes, in PBEsol); by 0.03 eV on average and 0.10 at most with a thicker slab (9 holes, in PBEsol); by 0.01 eV on average and 0.08 at most with a finer k-mesh (15 holes, in PBEsol); by 0.03 eV on average and 0.13 at most with a cutoff of 600 eV and exact projectors (9 holes, in r²SCAN). Between our thin slabs of one compound, the distance of the substrate's own lines from each other varies by up to about 0.4 eV (0.7 in SrTiO₃). No shift of a surface species from a free molecule was checked against measurements, and such a one also has the error of the face's vacuum level. The lines are for this coverage, and include the field of the species in the other cells. In three PBEsol tests outside metals, a quarter of the coverage moved a line by 0.14 to 0.37 eV, or 14 to 27% of the species' change to the vacuum level. A line also depends on its structure: bonds 0.02 Å shorter moved one molecule's Hf 4f by 0.22 eV.", "substrate": {"about": "Its own lines are of a hole on one atom near the clean slab's middle, which is only 3 Å under its outermost atoms, moved by their initial-state shifts to the mean of that element's atoms there.", "binding_energy_eV": {"Mg 2p3/2": {"r²SCAN": 51.51, "HSE06": 51.55, "PBEsol": 51.35}, "O 1s": {"r²SCAN": 532.23, "HSE06": 532.09, "PBEsol": 532.36}}, "electronic_permittivity_in_the_slab's_middle_in_r²SCAN": 2.9, "change_of_the_vacuum_level_from_the_clean_face's_in_r²SCAN_eV": 3.97}, "lines": [{"line": "Hf 4f7/2", "atom": "Hf1", "which_is": "Hf in HfCl4, bonded to 4 Cl, and to 3 O of the surface", "atoms_like_it_with_itself": 1, "bond_lengths_ang": {"Cl": [2.44, 2.5, 2.5, 2.52], "surface O": [2.21, 2.27, 2.27]}, "height_over_the_clean_face's_outermost_heavy_atom_ang": 1.8, "binding_energy_eV": {"r²SCAN": 19.86, "HSE06": 19.8, "PBEsol": 19.46}, "shifts": [{"from": "free HfCl4's Hf bonded to 4 Cl", "eV": {"r²SCAN": -4.41, "HSE06": -4.47, "PBEsol": -4.43}, "initial-state_part_in_r²SCAN_eV": -3.38, "final-state_part_in_r²SCAN_eV": -1.03}], "in_r²SCAN": {"bader_charge_without_and_with_the_hole_e": [2.51, 2.52], "species'_gain_of_bader_electrons_with_the_hole": 0.34, "correction_for_the_hole's_images_already_included_eV": 3.4}}, {"line": "Cl 2p3/2", "atom": "Cl2", "which_is": "Cl in HfCl4, bonded to Hf", "atoms_like_it_with_itself": 4, "bond_lengths_ang": {"Hf": [2.44]}, "hydrogen_bonds": ["accepted from O, 2.19 Å from the H"], "height_over_the_clean_face's_outermost_heavy_atom_ang": 2.8, "binding_energy_eV": {"r²SCAN": 200.68, "HSE06": 200.62, "PBEsol": 200.78}, "shifts": [{"from": "free HfCl4's Cl bonded to Hf", "eV": {"r²SCAN": -5.45, "HSE06": -5.53, "PBEsol": -5.36}, "initial-state_part_in_r²SCAN_eV": -4.54, "final-state_part_in_r²SCAN_eV": -0.91}], "in_r²SCAN": {"bader_charge_without_and_with_the_hole_e": [-0.67, 0.06], "species'_gain_of_bader_electrons_with_the_hole": 0.17, "range_of_the_like_atoms'_initial-state_shifts_from_this_one_eV": [-0.01, 0.08], "correction_for_the_hole's_images_already_included_eV": 3.49}}, {"line": "O 1s", "atom": "O3", "which_is": "surface O bonded to H and 3 Mg, and to Hf of the species", "atoms_like_it_with_itself": 3, "bond_lengths_ang": {"H": [0.97], "Mg": [2.08, 2.08, 2.31], "species Hf": [2.27]}, "hydrogen_bonds": ["donated to Cl, 2.21 Å from the H"], "height_over_the_clean_face's_outermost_heavy_atom_ang": 0.2, "binding_energy_eV": {"r²SCAN": 534.37, "HSE06": 534.26, "PBEsol": 534.34}, "shifts": [{"from": "the substrate's own line", "eV": {"r²SCAN": 2.14, "HSE06": 2.17, "PBEsol": 1.98}, "initial-state_part_in_r²SCAN_eV": 1.86, "final-state_part_in_r²SCAN_eV": 0.28}], "in_r²SCAN": {"bader_charge_without_and_with_the_hole_e": [-1.43, null], "range_of_the_like_atoms'_initial-state_shifts_from_this_one_eV": [0.0, 0.08], "correction_for_the_hole's_images_already_included_eV": 3.24}}], "agreement_of_the_functionals": {"shifts_whose_sign_they_agree_on": 3, "shifts_whose_sign_they_disagree_on": 0, "their_mean_span": "0.14 eV, or 3% of the shifts' mean size"}, "clean_face's_top_atoms'_binding_energies_in_r²SCAN_eV": ["O bonded to H and 3 Mg, 0.0 Å deep: 534.41", "O bonded to 6 Mg, 2.3 Å deep: 532.23"], "structure": {"about": "In Å, with z along the outward normal. The atoms with lines are numbered, and the rest of the species and the slab's nearest atoms follow.", "cell_ang": [[10.276, 0.0, 0.0], [-5.138, 8.899, 0.0], [0.0, 0.0, 21.0]], "atoms": ["Hf1 0.00 0.00 0.00", "Cl2 -1.13 1.93 0.99", "O3 -1.58 0.09 -1.63", "Cl 2.05 1.11 0.91", "Cl 1.15 -1.97 1.06", "Cl -1.97 -1.24 0.91", "H -2.27 -0.12 -0.97", "H 1.09 -1.89 -0.99", "Mg -0.93 -1.43 -2.90", "Mg -0.94 1.62 -2.87", "H -1.70 2.93 -0.88", "H 1.23 1.91 -0.97", "O 0.73 -1.27 -1.66", "O 0.71 1.41 -1.63", "Mg -3.50 0.11 -2.91", "H -1.78 -2.74 -0.86", "H 3.26 0.18 -0.86", "O -0.06 0.10 -4.03", "H 3.31 3.01 -0.83", "H -4.27 -1.37 -0.83", "O -1.76 -2.87 -1.82", "H 3.27 -2.85 -0.84", "O -1.77 3.07 -1.83", "H 0.83 -4.26 -0.84", "O -2.62 -1.37 -4.08", "O -2.62 1.57 -4.07", "O -4.28 -1.36 -1.79", "O -4.30 1.56 -1.79", "H -4.30 1.56 -0.84", "O 3.36 0.09 -1.82"]}, "run_times": ["the ground state of a slab in VASP, in PBEsol and then r²SCAN and then HSE06, with its answer to a field (113 atoms): 655 s on 16 vCPUs (Intel Xeon).", "a core hole of a slab in VASP, in PBEsol and then r²SCAN and then HSE06, 3 runs (113 atoms): 423 to 539 s each on 16 vCPUs (AMD EPYC)."]}